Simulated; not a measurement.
{"formula": "InAs", "space_group": "F-43m", "property": "point defect", "of": {"defect": "Zr on In's site"}, "method": {"name": "DD-RSH-CAM supercell at one k-point, with the atoms relaxed from where r²SCAN+rVV10 left them after a search in PBEsol, and corrected for its size, with r²SCAN+rVV10's changes of energy in a larger supercell of 128 atoms", "program": "VASP 6.6.1, with our DFT code for the band gap and the permittivities, and pydefect 0.10.1 for the correction", "known_error": "Seventeen donors' levels were 0.19 eV from measured ones on average, but the six deeper than 0.1 eV were 0.4 off and the worst 1.7; those tests had no larger supercell and no relaxation in the hybrid."}, "notes": ["Those differ slightly, which adds to the error of any difference between the runs, and can by itself fail a check.", "Where Zr has a partly filled d or f shell, its levels are less sure, since its starting structures and spins are r²SCAN's, and a hybrid too can misplace such a shell.", "A shallow level's depth isn't the hybrid's own, since the model takes its mass and permittivity from the study in r²SCAN."], "caution": "Some of these results are doubtful; see the notes after them.", "values": {"host_band_gap_eV": 0.47, "stable_charges": [1, 0], "further_charges_may_be_stable": true, "transition_levels": [{"charges": "+1/0", "above_valence_band_eV": 0.47, "below_conduction_band_eV": 0.0, "kind": "shallow donor"}]}, "structure": {"cell": {"a": 6.082}, "sites": [["In", "4a", 0, 0, 0], ["As", "4c", 0.25, 0.25, 0.25]], "relaxed_in": "r²SCAN+rVV10", "starting_structure": "a measured one from the Crystallography Open Database"}, "ground_state": {"method": "r²SCAN+rVV10", "program": "our DFT code", "energy_above_hull_meV_per_atom": 0, "magnetic_order": "none"}, "notes_on_the_results": {"notes": ["Charges from +1 to −1 were calculated, in a supercell of 54 atoms whose images lie 12.9 Å apart. There, at one mean-value k-point, away from Γ, VASP relaxed eight defect structures with PBEsol, and then, with r²SCAN+rVV10, the best at each charge that the defect held. A relaxation stops, often at its first step in the second functional, once it is predicted to gain under 4 meV more in the first or 8 meV in the second, and that gain is counted. One that runs out of steps may have up to 50 meV left. The size correction (after Kumagai and Oba) uses a static permittivity of 14.9, from our DFT code's perturbation theory with r²SCAN. That functional gives this crystal a direct gap of only 0.15 eV, so the permittivity is a rough one, from a coarse k-mesh that avoids the points of high symmetry.", "VASP then relaxed the perfect cell and three of the defect's structures in DD-RSH-CAM, on the same lattice but without dispersion forces. The perfect cell's atoms hardly moved. The valence-band top is the perfect cell's highest level, moved by r²SCAN's step from its k-point to the true top, and the gap of 0.5 eV is DD-RSH-CAM's by our DFT code. DD-RSH-CAM's share of exact exchange falls from 100% at short range to 7% at long range, which is the inverse of the crystal's electronic permittivity, and is half way between at 0.4 Å.", "With r²SCAN+rVV10, VASP also relaxed the states that are stable or nearly so in a larger supercell, of 128 atoms whose images lie 17.2 Å apart, and corrected them likewise. That changed their energies by +0.02 eV at +1. DD-RSH-CAM wasn't run in that cell, and its energies at those charges are given the same changes.", "As the Fermi level rises through the gap, the defect's charge goes from +1 to 0. (+1/0) is shallow: no deeper state of its electron was found, and a hydrogen-like model with a calculated band mass of 0.046 free-electron masses binds it by under 0.01 eV. No negative state was found to be stable in the gap.", "Counting from the valence-band top, the study from r²SCAN+rVV10's energies, in HSE06's gap of 0.4 eV, has (+1/0) shallow, under 0.01 eV from the conduction-band bottom by a hydrogen-like model.", "At a charge of +1, it has 4 As at 2.60 Å, where In had 4 As at 2.63 Å.", "The defect's own relaxation in DD-RSH-CAM gained 0.01 eV at +1, 0.01 eV at 0 and 0.01 eV at −1.", "A DX centre isn't ruled out, since the search has missed that deep state of charge −1 in other such donors. With so narrow a gap in r²SCAN the bands are far from parabolic, so the band mass is rough, and so is a shallow level's depth. Only the nearest neighbours are listed, so longer bonds may be left out.", "The remaining notes are on the crystal's structure and ground state.", "In r²SCAN+rVV10, a gap as narrow as this crystal's is often half the real one, or less."]}, "run_times": {"this_property": ["Our DFT code, r²SCAN DFPT permittivity and Born charges with their ground state (2 atoms, 9×9×9 k-mesh, 14×14×14 k-mesh for the density and further k-points of its own for the field's response): 18 s on 4 vCPUs (Intel Xeon).", "Our DFT code, RPA@r²SCAN dielectric matrix at one q-point with its ground state (2 atoms, 2×2×2 k-mesh, 505 empty bands, 150 eV screening cutoff): 3 s on 4 vCPUs (Intel Xeon).", "Our DFT code, DD-RSH-CAM single point (2 atoms, 7×7×7 k-mesh): 9 s on 16 vCPUs (Intel Xeon).", "Our DFT code, DD-RSH-CAM's screened stand-in single point with band energies, 2 runs (2 atoms, 7×7×7 k-mesh): 13 s (bands at 1 k-point) and 17 s (bands at 2 k-points) on 16 vCPUs (Intel Xeon).", "Our DFT code, r²SCAN single point, 2 runs (2 atoms): 2 s (6×6×6 k-mesh) and 6 s (9×9×9 k-mesh) on 4 vCPUs (AMD EPYC 9R45).", "Our DFT code, r²SCAN single point with band energies, 4 runs (2 atoms, 7×7×7 k-mesh): from 3 s (bands at 2 k-points) to 5 s (bands at 4 k-points) on 4 vCPUs, summing to 16 s.", "Our DFT code, HSE06 single point with band energies, 2 runs (2 atoms, 7×7×7 k-mesh): 5 s (bands at 1 k-point) and 17 s (bands at 2 k-points) on 16 vCPUs (AMD EPYC).", "Our DFT code, r²SCAN DFPT permittivity and Born charges with their ground state (2 atoms, 5×5×5 k-mesh): 16 s on 4 vCPUs (Intel Xeon Platinum 8488C).", "Our DFT code, r²SCAN DFPT Γ-point phonons with their ground state (2 atoms, 5×5×5 k-mesh): 31 s on 4 vCPUs (Intel Xeon Platinum 8259CL).", "pydefect, finite-size charge corrections, 15 runs: 2 to 3 s each on 4 vCPUs (AMD EPYC), summing to 38 s.", "Its runs, timed or not, include those on the perfect crystal, and the semilocal search for the defect's structures."]}}